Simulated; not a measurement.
{"formula": "PNF2", "space_group": "Cmc2_1", "property": "point defect", "of": {"defect": "O on F's site"}, "method": {"name": "r²SCAN+rVV10 supercell at one k-point, searched from several starting structures in PBEsol, corrected for its size, and set against HSE06's band edges", "program": "VASP 6.6.1, with our DFT code for the band edges and the permittivity, and pydefect 0.10.1 for the correction", "known_error": "Twenty-four acceptors' levels were 0.26 eV from measured ones on average, and mostly too deep; formation energies were 0.5 eV off for Schottky and Frenkel pairs, nearly all in halides, and a like calculation of neutral oxygen vacancies was 0.8 eV off."}, "notes": ["Charges from +1 to −1 were calculated, in a supercell of 64 atoms whose images lie 9.8 Å apart. There, at one mean-value k-point, away from Γ, VASP relaxed nine defect structures with PBEsol, and then, with r²SCAN+rVV10, the best at each charge that the defect held. A relaxation stops, often at its first step in the second functional, once it is predicted to gain under 4 meV more in the first or 8 meV in the second, and that gain is counted. One that runs out of steps may have up to 50 meV left. The size correction (after Kumagai and Oba) uses a static permittivity of 2.6 to 4.9 by axis.", "Only the nearest neighbours are listed, so longer bonds may be left out.", "The remaining notes are on the crystal's structure and ground state.", "The gap of a halide in r²SCAN+rVV10 is typically 25 to 35% too narrow, by our tests."], "caution": "Some of these results are doubtful; see the notes after them.", "structure": {"cell": {"a": 8.373, "b": 5.143, "c": 4.907}, "sites": [["P", "4a", 0, 0.144, 0], ["N", "4a", 0, 0.0999, 0.3135], ["F", "8b", 0.1399, 0.3279, 0.9304]], "relaxed_in": "r²SCAN+rVV10", "starting_structure": "a calculated one from the Materials Project"}, "values": {"stable_charges": null, "transition_levels": null, "formation_energy_with_fermi_level_at_valence_band_top_eV": null, "formation_energy_with_fermi_level_in_mid_gap_eV": null}, "ground_state": {"method": "r²SCAN+rVV10", "program": "our DFT code", "energy_above_hull_meV_per_atom": 0, "magnetic_order": "none"}, "notes_on_the_results": {"notes": ["The band edges are HSE06's, by our DFT code, 7.7 eV apart. Aligned by the mean electrostatic potential, HSE06's valence-band top lies 0.71 eV below r²SCAN+rVV10's, and its conduction-band bottom 0.42 eV above r²SCAN+rVV10's, whose gap is 6.52 eV with the supercell's settings. Unless it is said below, a deep level stays put while those edges move, so its depth changes by that edge's shift.", "The defect's levels aren't settled, since at a charge of +1 the whole cell rearranged. Started from the same rearrangement, the perfect supercell gains nothing that matters in PBEsol, so the rearrangement is the defect's own, and reaches too far for this cell.", "The study goes on without counting those runs of the defect, so none of the numbers below is settled. As the Fermi level rises through the gap, the defect's charge goes from 0 to −1. (0/−1) lies 3.47 eV above the valence-band top and 4.19 eV below the conduction-band bottom: its hole traps itself on a single O (one with 1 P neighbour). That comes from the closed shell's own orbital, counted from the band edge, which avoids the self-interaction that spreads such a carrier. This level moves with that edge, so HSE06's shift is no part of its depth. A missing state could only deepen the acceptor level.", "At a charge of −1, it has 1 P at 1.47 Å, where F had 1 P at 1.54 Å. At a charge of 0 the defect has the trapped hole. 71% of its orbital is on one O, with 21% on one N nearby. The O's bond to P, of 1.47 Å, lengthens by 0.06 Å.", "Formation energy, not settled: 1.06 eV with the Fermi level in mid-gap (1.43 eV at the valence-band top and −2.77 eV at the conduction-band bottom), under the conditions of growth that favour the defect most, with chemical potentials, counted from the elements at 0 K, of −3.13 eV for O and −3.41 eV for F, in equilibrium with N₂ gas at 1000 K and 1 bar, elemental P and solid POF₃ from Alexandria. Where the energy is below zero, the defect would form until it had moved the Fermi level.", "At a charge of 0 the defect can capture an electron from the conduction-band bottom, which frees 4.19 eV. Its luminescence isn't settled, since its levels aren't, so these numbers are only for information. The atoms then move, by 1.9 amu^½ Å in mass-weighted distance, and give 1.13 eV to phonons, so the emission peaks at 3.07 eV. Of that relaxation, 0.30 eV is the correction for the cell's size, mostly for the ions' polarisation beyond it. The motion and its forces are only those within the cell. By the forces that set off that motion, the phonons' mean energy is 103 meV, and so the Huang–Rhys factor is 11. That makes the band 0.80 eV wide at half its height in the cold, and 0.82 eV at 300 K. The two states' parabolas cross 2.1 eV up, which is the classical barrier to capture without light. Any error in HSE06's gap passes into these energies.", "At a charge of +1 at least one starting structure didn't settle, or rearranged the whole cell, and is left out.", "These further numbers aren't settled. A state at a charge of +1 isn't counted, since the whole cell rearranged. If it is counted, then by r²SCAN+rVV10's own states, at +1, 0 and −1, without the trapped one, (+1/0) lies 0.66 eV above the valence-band top."]}, "run_times": {"this_property": ["Our DFT code, r²SCAN single point, 2 runs (8 atoms): 6 s (96 k-points) and 10 s (392 k-points) on 4 vCPUs (AMD EPYC).", "Our DFT code, r²SCAN single point with band energies, 2 runs (8 atoms, 96 k-points): 6 s (bands at 12 k-points) and 12 s (bands at 113 k-points) on 4 vCPUs (AMD EPYC).", "Our DFT code, HSE06 single point with band energies (8 atoms, 64 k-points, bands at 3 k-points): 26 s on 16 vCPUs (AMD EPYC).", "Our DFT code, r²SCAN single point with band energies (8 atoms, 180 k-points, bands at 4 k-points): 5 s on 4 vCPUs (AMD EPYC).", "Our DFT code, r²SCAN DFPT Γ-point phonons, permittivity and Born charges with their ground state (8 atoms, 96 k-points, further k-points of its own for the field's response): 13 s on 16 vCPUs (AMD EPYC).", "pydefect, finite-size charge corrections, 17 runs: 1 to 3 s each on 4 vCPUs (AMD EPYC), summing to 35 s.", "Its runs, timed or not, include those on the perfect crystal, and any on an element, but not those behind its hull of competing phases."]}}